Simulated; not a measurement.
{"formula": "BaZrNb2O8", "space_group": "P-3m1", "property": "electric field gradients and quadrupole couplings", "method": {"name": "r²SCAN", "program": "dft", "known_error": "In our tests on 74 crystals, 83 quadrupole couplings of various elements lay typically 10% from the measured ones, and within 25% four times in five, though small ones can be far off."}, "notes": ["The gradients are for atoms at rest. Vzz is the tensor's principal value of largest size. A coupling is the size of eQVzz/h, for the isotope's tabulated quadrupole moment Q (Stone, IAEA, INDC(NDS)-0833, 2021). A site's number counts its element's sites in the structure's order.", "The remaining notes are on the crystal's structure and ground state.", "In a wide-gap oxide of Ti, V, Nb, Ta, Mo or W, the gap in r²SCAN is typically 0 to 15% below the measured edge of absorption, by our tests."], "values": {"sites": {"Ba": {"Vzz_1e21_V_per_m2": -18.5, "asymmetry": 0.0, "isotope": "137Ba", "quadrupole_coupling_size_MHz": 106, "highest_NQR_line_MHz": 52.8}, "Zr": {"Vzz_1e21_V_per_m2": -7.22, "asymmetry": 0.0, "isotope": "91Zr", "quadrupole_coupling_size_MHz": 30.7, "highest_NQR_line_MHz": 9.22}, "Nb": {"Vzz_1e21_V_per_m2": 3.96, "asymmetry": 0.0, "Vzz_axis": "along c (towards a neighbouring O)", "isotope": "93Nb", "quadrupole_coupling_size_MHz": 30.7, "highest_NQR_line_MHz": 5.11}, "O1": {"Vzz_1e21_V_per_m2": -1.89, "asymmetry": 0.0, "isotope": "17O", "quadrupole_coupling_size_MHz": 1.17, "highest_NQR_line_MHz": 0.351}, "O2": {"Vzz_1e21_V_per_m2": 1.43, "asymmetry": 0.06, "isotope": "17O", "quadrupole_coupling_size_MHz": 0.886, "highest_NQR_line_MHz": 0.266}}}, "structure": {"cell": {"a": 5.902, "c": 7.245}, "sites": [["Ba", "1a", 0, 0, 0], ["Zr", "1b", 0, 0, 0.5], ["Nb", "2d", "1/3", "2/3", 0.2437], ["O", "2d", "1/3", "2/3", -0.0013], ["O", "6i", 0.1583, 0.8417, 0.319]], "relaxed_in": "r²SCAN", "starting_structure": "a calculated one from the Alexandria database"}, "ground_state": {"method": "r²SCAN", "program": "dft", "energy_above_hull_meV_per_atom": 127, "magnetic_order": "none"}, "notes_on_the_results": {"notes": ["By Löwdin's projections, Nb's d orbitals hold 3.15 electrons, and dxy + dx²−y² − (dxz + dyz)/2 − dz² is −0.10, with z along the axis of Vzz. These counts move charge from anions to cations, so they compare only between sites with like neighbours, and to about 0.03 electron. A positive imbalance makes Vzz more positive, but uneven p orbitals, which aren't counted, often outweigh it."]}, "run_times": {"this_property": ["r²SCAN single point with electric field gradients (12 atoms, 240 k-points): 12 s on 4 vCPUs (AMD EPYC).", "r²SCAN single point (12 atoms, 240 k-points): 16 s on 4 vCPUs (AMD EPYC).", "Together these used 1.9 vCPU-minutes."]}}